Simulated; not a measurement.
{"formula": "CsPbCl3", "space_group": "Pm-3m", "property": "band gap under pressure", "method": {"name": "r²SCAN+rVV10, from cells of slightly less and more volume with the shape and atoms relaxed, at 0 K", "program": "dft", "known_error": "In our tests of r²SCAN on nine mostly stiff crystals without moments, the gap's dE/d ln V was on average 1.0 eV from the measured one and its dE/dP 7 meV per GPa, though a soft crystal's error per GPa can be many times that."}, "notes": ["The remaining notes are on the crystal's structure and ground state.", "A real form can lie above another if it is made at high pressure or temperature. DFT can also misrank two forms, as r²SCAN puts rutile above anatase, and hcp Co above bcc.", "Without spin–orbit coupling, the gap in r²SCAN+rVV10 of a halide of Tl or Pb is typically about 10% too narrow.", "With spin–orbit coupling a gap in r²SCAN+rVV10 is usually too narrow, so it needn't be nearer the real one than the gap without."], "caution": "Some of these results are doubtful; see the notes after them.", "structure": {"cell": {"a": 5.627}, "sites": [["Cs", "1a", 0, 0, 0], ["Pb", "1b", 0.5, 0.5, 0.5], ["Cl", "3c", 0, 0.5, 0.5]], "relaxed_in": "r²SCAN+rVV10", "starting_structure": "a calculated one from the Materials Project"}, "values": {"gap_slope_with_pressure_meV_per_GPa": -176, "gap_slope_with_log_volume_eV": 4.7, "least_direct_gap_slope_with_log_volume_eV": 4.7, "hydrostatic_bulk_modulus_GPa": 26.8}, "measured": ["Measured: bulk modulus 20.5 GPa (cubic perovskite, 323 K, adiabatic, from single-crystal constants, pulse ultrasonic elastic constants)."], "ground_state": {"method": "r²SCAN+rVV10", "program": "dft", "energy_above_hull_meV_per_atom": 27, "band_gap_eV": 2.31, "band_gap_with_spin_orbit_eV": 1.04, "magnetic_order": "none"}, "notes_on_the_results": {"notes": ["With 2% less and more volume (steps of 0.02 in ln V), and the shape and atoms relaxed, the pressure changes by +0.56 and −0.51 GPa, which is a bulk modulus of 26.8 GPa.", "The r²SCAN+rVV10 gap changes by −97 meV when squeezed and by +91 meV when stretched, so dE/d ln V is 4.70 eV and dE/dP is −175.5 meV per GPa.", "The gap stays direct, so the least direct gap has nearly the same slope.", "Spin–orbit coupling more than halves the gap in r²SCAN+rVV10, so these values, which leave it out, may be far off.", "The remaining notes are on the crystal's structure and ground state.", "Another structure of this formula, one built by analogy with a form of CsPbBr₃, in space group Pnma, lies 17 meV per atom below the crystal."]}, "run_times": {"this_property": ["r²SCAN+rVV10 relaxation in a fixed cell, 3 runs (5 atoms, 256 k-points, 1 step): 6 to 8 s each on 4 vCPUs (AMD EPYC), summing to 22 s.", "r²SCAN+rVV10 single point with band energies, 3 runs (5 atoms, 54 k-points): from 6 s (bands at 18 k-points) to 6 s (bands at 26 k-points) on 4 vCPUs (AMD EPYC), summing to 18 s.", "Together these used 2.7 vCPU-minutes."]}}